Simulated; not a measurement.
{"material": "Al₃Sc(111) on TiO₂(001) (anatase structure)", "family": "metal films on ceramics with which they would react", "design": {"metal": "Al3Sc(111)", "substrate": "anatase(001)"}, "interface": "Al₃Sc(111) on TiO₂(001) (anatase structure)", "metal_structure": "L1₂", "model": "A clean film on a clean face, at 0 K. It is strained to a common cell with at least six of its atoms to a layer, and never to a smaller one or a multiple of that, even where the two lattices match, so it usually meets the face at many different sites. The work of adhesion is the work to part them, or twice the metal's surface energy if that is less. The contact angle follows from it by the Young–Dupré equation.", "method": "r²SCAN+rVV10 with PAW at 450 eV, in the DFT code. The learned potential PET-MAD searched for the face's reconstruction and the film's placing, and DFT relaxed the lowest that it found, with the ceramic's lower half held and the film's outer layers rigid. There is no dipole correction. Each material's crystal and surface energy, and an insulator's band edges, were calculated once beforehand, and aren't among this design's timed runs.", "check_against_measurements": {"summary": "This method failed its check. On 45 pairs that would react, changes in the work of adhesion were 1.3 J/m² from those of liquid drops, mostly read at second hand, where 0.45 was allowed and predicting none gives 0.94. Under half of the large changes had the right sign. The drops' works were divided by 0.78, for temperature. A real drop lies on the products of its reaction, while this film lies on the unreacted crystal. The angle was not scored, and the height and any barrier are unchecked.", "properties": {}}, "warnings": ["To fit the cell, the film is strained by over 7% in one direction, far more than a thick film would hold. The work to part is that strained film's, while the metal's surface energy, which sets the contact angle and caps the work of adhesion, is the unstrained one.", "A barrier below about 1 eV may be no barrier at all, since r²SCAN's Fermi level stops near its own conduction edge, which lies up to 0.8 eV below HSE06's.", "There is no Hubbard U, and no spin unless the metal is a magnet, so electrons that pass to the oxide's cations are poorly described.", "The film is perfectly ordered, and none of its elements is let gather at a face. Its contact angle is only formal."], "work_of_adhesion_J_per_m2": 1.59, "work_to_part_J_per_m2": 1.59, "work_to_part_before_sides_relax_J_per_m2": 2.84, "work_to_part_by_PET_MAD_J_per_m2": 1.38, "given_back_as_sides_relax_J_per_m2": {"film": 0.51, "ceramic": 0.75}, "contact_angle_degrees": 87, "metal_surface_energy_J_per_m2": 1.5, "ceramic_surface_energy_mean_of_both_faces_J_per_m2": 1.35, "first_layer_above_highest_ceramic_atom_angstrom": 1.63, "first_layer_to_nearest_ceramic_atom": {"Al–O": {"least_angstrom": 1.82, "mean_angstrom": 2.51, "film_atoms": 6, "film_atoms_near_the_least": 3, "near_means_within_angstrom": 0.35}, "Al–Ti": {"least_angstrom": 2.84, "mean_angstrom": 3.0, "film_atoms": 6, "film_atoms_near_the_least": 5, "near_means_within_angstrom": 0.35}, "Sc–O": {"least_angstrom": 2.11, "mean_angstrom": 2.13, "film_atoms": 2, "film_atoms_near_the_least": 2, "near_means_within_angstrom": 0.35}, "Sc–Ti": {"least_angstrom": 2.91, "mean_angstrom": 2.98, "film_atoms": 2, "film_atoms_near_the_least": 2, "near_means_within_angstrom": 0.35}}, "in_the_top_angstrom_of_a_cell_of_the_bare_face": "2 O and 1 Ti", "area_angstrom2": 57.0, "film_principal_strains": [0.0687, -0.0745], "angle_as_laid_between_film_shortest_in_plane_bond_and_face_shortest_repeat_degrees": 18.4, "k_mesh": [5, 3, 1], "electron_barrier_with_HSE06_edges_eV": 0.03, "ceramic_HSE06_gap_on_its_mesh_eV": 3.67, "barrier_range_over_the_middle_atoms_eV": 0.52, "barrier_definition": "The bulk's HSE06 conduction edge, lined up on the electrostatic potential at the slab's middle atoms, less the slab's r²SCAN+rVV10 Fermi level. The range is the span of those atoms' line-ups. That span is between single sites of a thin, relaxed slab, and isn't the mean's error. In 173 test designs the innermost atoms alone moved the mean by at most about 0.25 eV.", "bulk_HSE06_and_r2SCAN_edges_seconds_on_16_CPUs": 140, "crystals": ["Al₃Sc is indexed in Pm-3m, with a = 4.079 Å, as DFT relaxed it. It started from the Materials Project's entry mp-2121, which PET-MAD relaxed first."], "structure_relaxed_by_PET_MAD": {"cell_angstrom": [[3.776, 3.776, 0.0], [-7.551, 7.551, 0.0], [0.0, 0.0, 28.354]], "elements": ["O", "O", "O", "O", "Ti", "Ti", "Ti", "Ti", "O", "O", "O", "O", "O", "O", "O", "O", "Ti", "Ti", "Ti", "Ti", "O", "O", "O", "O", "O", "O", "O", "O", "Ti", "Ti", "Ti", "Ti", "O", "O", "O", "O", "O", "O", "O", "O", "Ti", "Ti", "Ti", "Ti", "O", "O", "O", "O", "Al", "Al", "Al", "Al", "Al", "Al", "Sc", "Sc", "Al", "Al", "Al", "Al", "Al", "Al", "Sc", "Sc", "Al", "Al", "Al", "Al", "Al", "Al", "Sc", "Sc", "Al", "Al", "Al", "Al", "Al", "Al", "Sc", "Sc"], "positions_angstrom": [[-3.775, 5.462, 5.5], [-3.775, 9.238, 5.5], [0.001, 1.686, 5.5], [0.001, 5.462, 5.5], [-3.775, 3.813, 6.056], [-3.775, 7.588, 6.056], [0.001, 0.037, 6.056], [0.001, 3.813, 6.056], [-1.887, 3.582, 6.418], [-1.887, 7.357, 6.418], [-5.663, 7.357, 6.418], [1.888, 3.582, 6.418], [-3.775, 3.867, 7.98], [-3.775, 7.643, 7.98], [0.0, 0.092, 7.98], [0.0, 3.867, 7.98], [-1.887, 3.743, 8.373], [-1.887, 7.518, 8.373], [-5.662, 7.518, 8.373], [1.889, 3.743, 8.373], [-1.888, 5.664, 8.784], [-5.664, 5.664, 8.784], [1.888, 1.888, 8.784], [-1.888, 1.888, 8.784], [-1.965, 3.76, 10.384], [-1.754, 7.544, 10.387], [-5.698, 7.553, 10.372], [1.864, 3.768, 10.374], [-1.91, 5.649, 10.75], [-1.779, 9.424, 10.727], [-5.71, 9.422, 10.72], [1.861, 5.65, 10.73], [-3.731, 5.825, 11.188], [-3.75, 9.416, 11.089], [-0.063, 1.885, 11.188], [-0.0, 5.561, 11.253], [-1.957, 5.485, 12.807], [-1.82, 9.446, 12.733], [-5.675, 9.453, 12.694], [1.88, 5.566, 12.964], [-3.774, 5.94, 13.28], [-3.744, 9.473, 12.945], [0.034, 1.693, 13.15], [-0.08, 5.376, 13.159], [0.01, 7.002, 14.089], [-3.722, 7.743, 13.674], [-3.801, 11.2, 13.706], [-0.209, 3.605, 14.01], [-3.227, 15.43, 15.711], [-9.145, 17.383, 15.9], [-0.553, 14.845, 15.523], [-6.45, 16.761, 15.95], [-2.45, 12.912, 15.937], [-4.577, 18.606, 15.695], [-5.658, 14.072, 15.126], [-7.367, 19.381, 15.793], [-6.575, 14.98, 18.007], [-0.913, 13.115, 18.172], [-3.752, 14.053, 18.011], [-5.662, 19.707, 18.174], [-1.823, 15.954, 18.065], [-7.531, 17.808, 18.177], [-4.648, 16.851, 18.094], [-2.797, 11.216, 18.155], [-4.021, 12.442, 20.499], [-5.909, 18.105, 20.499], [-3.077, 17.161, 20.499], [-8.74, 19.049, 20.499], [-4.965, 15.273, 20.499], [-6.853, 20.937, 20.499], [-2.133, 14.329, 20.499], [-7.796, 16.217, 20.499], [-3.392, 15.588, 22.854], [-9.055, 17.476, 22.854], [-0.56, 14.644, 22.854], [-6.223, 16.532, 22.854], [-2.448, 12.756, 22.854], [-4.336, 18.42, 22.854], [-5.279, 13.7, 22.854], [-7.167, 19.364, 22.854]]}, "structure_relaxed_by_DFT": {"cell_angstrom": [[3.776, 3.776, 0.0], [-7.551, 7.551, 0.0], [0.0, 0.0, 28.354]], "elements": ["O", "O", "O", "O", "Ti", "Ti", "Ti", "Ti", "O", "O", "O", "O", "O", "O", "O", "O", "Ti", "Ti", "Ti", "Ti", "O", "O", "O", "O", "O", "O", "O", "O", "Ti", "Ti", "Ti", "Ti", "O", "O", "O", "O", "O", "O", "O", "O", "Ti", "Ti", "Ti", "Ti", "O", "O", "O", "O", "Al", "Al", "Al", "Al", "Al", "Al", "Sc", "Sc", "Al", "Al", "Al", "Al", "Al", "Al", "Sc", "Sc", "Al", "Al", "Al", "Al", "Al", "Al", "Sc", "Sc", "Al", "Al", "Al", "Al", "Al", "Al", "Sc", "Sc"], "positions_angstrom": [[-3.775, 5.462, 5.5], [-3.775, 9.238, 5.5], [0.001, 1.686, 5.5], [0.001, 5.462, 5.5], [-3.775, 3.813, 6.056], [-3.775, 7.588, 6.056], [0.001, 0.037, 6.056], [0.001, 3.813, 6.056], [-1.887, 3.582, 6.418], [-1.887, 7.357, 6.418], [-5.663, 7.357, 6.418], [1.888, 3.582, 6.418], [-3.775, 3.867, 7.98], [-3.775, 7.643, 7.98], [0.0, 0.092, 7.98], [0.0, 3.867, 7.98], [-1.887, 3.743, 8.373], [-1.887, 7.518, 8.373], [-5.662, 7.518, 8.373], [1.889, 3.743, 8.373], [-1.888, 5.664, 8.784], [-5.664, 5.664, 8.784], [1.888, 1.888, 8.784], [-1.888, 1.888, 8.784], [-1.94, 3.755, 10.371], [-1.782, 7.537, 10.375], [-5.678, 7.549, 10.362], [1.894, 3.772, 10.374], [-1.939, 5.664, 10.76], [-1.795, 9.434, 10.747], [-5.636, 9.429, 10.731], [1.875, 5.661, 10.754], [-3.744, 5.778, 11.192], [-3.741, 9.411, 11.115], [-0.026, 1.889, 11.185], [0.002, 5.574, 11.226], [-1.947, 5.453, 12.778], [-1.833, 9.4, 12.716], [-5.643, 9.408, 12.692], [1.886, 5.64, 12.928], [-3.782, 5.829, 13.352], [-3.719, 9.439, 13.026], [0.068, 1.733, 13.102], [-0.085, 5.409, 13.117], [-0.036, 7.096, 14.006], [-3.709, 7.655, 13.672], [-3.818, 11.246, 13.634], [-0.158, 3.612, 13.935], [-3.204, 15.495, 15.643], [-9.162, 17.389, 15.875], [-0.502, 14.825, 15.444], [-6.438, 16.752, 15.932], [-2.428, 12.964, 15.909], [-4.584, 18.62, 15.647], [-5.695, 14.156, 14.925], [-7.361, 19.371, 15.738], [-6.562, 14.978, 17.958], [-0.921, 13.145, 18.14], [-3.754, 14.087, 17.98], [-5.662, 19.717, 18.144], [-1.807, 15.964, 18.039], [-7.541, 17.818, 18.158], [-4.659, 16.875, 18.072], [-2.792, 11.235, 18.105], [-4.044, 12.474, 20.474], [-5.931, 18.138, 20.474], [-3.1, 17.194, 20.474], [-8.763, 19.082, 20.474], [-4.987, 15.306, 20.474], [-6.875, 20.97, 20.474], [-2.156, 14.362, 20.474], [-7.819, 16.25, 20.474], [-3.414, 15.621, 22.829], [-9.078, 17.509, 22.829], [-0.582, 14.677, 22.829], [-6.246, 16.565, 22.829], [-2.47, 12.789, 22.829], [-4.358, 18.452, 22.829], [-5.302, 13.733, 22.829], [-7.19, 19.396, 22.829]]}, "notes_on_the_results": {"warnings": ["The ceramic's top, from which the height is taken, is at its highest O, and 0.36 Å above the bare face's. Of the atoms in its outer 1 Å, 3 of 8 O have risen by 0.20 to 0.36 Å and 1 of 4 Ti has risen by 0.26 Å. The rest have kept their heights within 0.1 Å.", "By PET-MAD's energies of known phases, these two would react, by 0.32 eV an atom. This is their contact before any new phase has grown."]}, "run_times": ["search of a film's placings with PET-MAD (80 atoms): 94 s on 16 vCPUs (AMD EPYC).", "r²SCAN+rVV10 relaxation of a slab, 5 runs (32 to 80 atoms): 64 to 255 s each on 16 vCPUs (Intel Xeon).", "r²SCAN+rVV10 levels of a slab (80 atoms): 28 s on 16 vCPUs (AMD EPYC)."]}